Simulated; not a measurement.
{"formula": "CsReO4", "space_group": "Pnma", "property": "surface energy and band edges", "of": {"face": "(1 0 1)", "termination": "O, with Cs at 0.14 Å beneath it as cut"}, "method": {"name": "r²SCAN on a slab, with HSE06 for the band edges that are marked so", "program": "dft", "known_error": "In our tests on ten faces, ionisation energies were on average 0.4 eV off in HSE06 and 0.8 in r²SCAN, and up to 1.1 and 1.7 too low (MgO), and seven faces' affinities 0.3 and 0.4 eV off on average, and up to 0.9 and 1.2; the surface energy is untested."}, "notes": ["The band edges are the crystal's own, and leave out the face's states in the gap.", "The cut breaks 17.2 Cs–O (3.11 to 3.57 Å) bonds per nm², for the two new faces together.", "The slab is bare and stoichiometric. A learned potential (PET-OMat) chose its cut and starting positions, from which r²SCAN relaxed it, with its middle held. A reconstruction may have been missed.", "The values leave out spin–orbit coupling.", "The remaining notes are on the crystal's structure and ground state.", "The gap in r²SCAN is typically 20 to 30% too narrow, by our tests."], "structure": {"cell": {"a": 5.719, "b": 6.04, "c": 14.295}, "sites": [["Cs", "4c", 0.0267, 0.25, 0.1286], ["Re", "4c", 0.4543, 0.25, 0.882], ["O", "4c", 0.1266, 0.25, 0.5187], ["O", "4c", 0.1615, 0.25, 0.9136], ["O", "8d", 0.0134, 0.0163, 0.6836]], "relaxed_in": "r²SCAN", "starting_structure": "a calculated one from the Materials Project", "slab": {"atoms": 72, "thickness_A": 15.9, "surface_cell": {"a": 6.04, "b": 15.4, "gamma": 90.0}}}, "values": {"surface_energy_J_per_m2": 0.16, "ionisation_energy_eV": 7.18, "electron_affinity_eV": 2.25, "ionisation_energy_hse06_eV": 7.95, "electron_affinity_hse06_eV": 1.93, "gap_at_face_eV": 4.64, "filled_surface_states_above_valence_top_eV": 0.3, "tensile_surface_stress_averaged_over_directions_N_per_m": 0.0, "outer_atoms_move_out_from_slab_middle_A": {"O": 0.11}}, "ground_state": {"method": "r²SCAN", "program": "dft", "energy_above_hull_meV_per_atom": 0, "magnetic_order": "none"}, "notes_on_the_results": {"notes": ["Another cut of this face gives 0.22 J/m²."]}, "run_times": {"this_property": ["The learned potential PET-OMat, first guess at the structure, which DFT may not use (24 atoms): 12 s on 4 vCPUs (AMD EPYC).", "The learned potential PET-OMat, screening and relaxations of candidate slabs, 3 runs (at most 128 atoms): from 3.0 min (1 face) to 8.9 min (12 faces) on 16 vCPUs (Intel Xeon), summing to 16 min.", "r²SCAN relaxation in a fixed cell, 12 runs (cell with vacuum): from 12 s (48 atoms, 9 k-points, 5 steps) to 1.8 min (72 atoms, 6 k-points, 5 steps) on 16 vCPUs, summing to 8.5 min.", "r²SCAN single point, 11 runs: from 8 s (24 atoms, 6 k-points, cell with vacuum) to 70 s (48 atoms, 3 k-points, cell with vacuum) on 4 vCPUs, summing to 7.0 min.", "r²SCAN single point, 10 runs (cell with vacuum): from 14 s (48 atoms, 16 k-points) to 2.2 min (72 atoms, 8 k-points) on 16 vCPUs, summing to 8.2 min.", "r²SCAN single point with band energies, 6 runs (cell with vacuum): from 22 s (48 atoms, 16 k-points, bands at 22 k-points) to 76 s (72 atoms, 8 k-points, bands at 18 k-points) on 16 vCPUs, summing to 5.5 min.", "r²SCAN single point with band energies, 2 runs (24 atoms, bands at 1 k-point): 20 s (12 k-points) and 22 s (18 k-points) on 4 vCPUs (Intel Xeon).", "HSE06 single point with band energies (24 atoms, 12 k-points, bands at 3 k-points): 43 s on 16 vCPUs (Intel Xeon).", "HSE06 single point, 6 runs (cell with vacuum): from 26 s (24 atoms, 6 k-points) to 55 s (48 atoms, 3 k-points) on 16 vCPUs, summing to 4.5 min.", "Together these used 12 vCPU-hours.", "These runs were for 6 cuts of its faces together."]}}